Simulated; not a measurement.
{"formula": "Pt3TeS8", "space_group": "R-3m", "property": "effective masses", "method": {"name": "r²SCAN+rVV10 without spin–orbit coupling or phonons, as the bare bands' conductivity masses, averaged over each edge's carriers at 300 K", "program": "The DFT code and BoltzTraP2 26.3.1"}, "notes": ["A carrier's mass is the harmonic mean over directions.", "The distance to the next band is the least at one k-point, among the states within 0.1 eV of the edge.", "Spin–orbit coupling on its heavy atoms can change the masses markedly.", "Coordinates of k are in the reciprocal axes of the conventional cell.", "The remaining notes are on the crystal's structure and ground state.", "Without spin–orbit coupling, a narrow gap in r²SCAN+rVV10 of a compound of Sb, Te, Hg or Tl can be too wide as well as too narrow."], "caution": "Some of these results are doubtful; see the notes after them.", "values": {"electron_mass_mₑ": 0.47, "electron_masses_by_direction_mₑ": {"in the ab plane": 0.43, "along c": 0.58}, "electron_density_of_states_mass_mₑ": 0.97, "effective_density_of_conduction_states_at_300_K_per_cm3": 2.4e+19, "conduction_bottom_at": "zone-boundary point k = (0, 0.5, 1)", "distance_to_the_next_conduction_band_eV": 0.06, "hole_mass_mₑ": 3.0, "hole_masses_by_direction_mₑ": {"in the ab plane": 3.6, "along c": 2.3}, "hole_density_of_states_mass_mₑ": 11, "effective_density_of_valence_states_at_300_K_per_cm3": 9.6e+20, "valence_top_at": "near k = (0.25, 0.5, 0.5)", "distance_to_the_next_valence_band_eV": 1.19}, "structure": {"cell": {"a": 7.125, "c": 17.162}, "sites": [["Pt", "9d", 0.5, 0, 0.5], ["Te", "3b", 0, 0, 0.5], ["S", "6c", 0, 0, 0.2389], ["S", "18h", 0.1519, 0.8481, 0.0866]], "relaxed_in": "r²SCAN+rVV10", "starting_structure": "a calculated one from the Alexandria database"}, "ground_state": {"method": "r²SCAN+rVV10", "program": "dft", "energy_above_hull_meV_per_atom": 78, "magnetic_order": "none"}, "notes_on_the_results": {"notes": ["The gap of these bands, 0.26 eV, is well under HSE06's with spin–orbit coupling, 0.74, so their edges may be other states than the real ones, or have other shapes.", "The remaining notes are on the crystal's structure and ground state.", "The crystal's relaxation began in space group C2/m with 12 atoms in the primitive cell, and ended within 0.03 Å of the higher symmetry of space group R-3m."], "on_the_method": {"known_error": "We have no test on bands as narrow as its holes', whose masses depend strongly on the functional, and whose real carriers often hop as small polarons."}}, "run_times": {"this_property": ["r²SCAN+rVV10 single point with band energies, 6 runs (12 atoms, 96 k-points): from 8 s (bands at 57 k-points) to 26 s (bands at 320 k-points) on 16 vCPUs (AMD EPYC), summing to 1.8 min.", "r²SCAN+rVV10 single point with band energies (12 atoms, 96 k-points, bands at 1 k-point): 15 s on 4 vCPUs (AMD EPYC).", "BoltzTraP2, band interpolation and Boltzmann transport (12 atoms, 4 bands, 766 irreducible k-points): 29 s on 4 vCPUs (AMD EPYC).", "Together these used 32 vCPU-minutes."]}}